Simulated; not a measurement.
{"formula": "NOClF4", "space_group": "I4cm", "property": "Bader charges", "method": {"name": "r²SCAN+rVV10, with Bader's analysis of the density", "program": "our DFT code", "known_error": "In our tests on over 100 crystals, our DFT code's and VASP's mean charges of an element differed by 0.01 e in the median, and by about 0.3 e at most, in perchlorates, where our DFT code's match a calculation with all the electrons."}, "notes": ["Sites are numbered by element in the order of the structure's list, and are given only where an element's atoms differ by 0.05 e or more.", "A Bader charge is not an oxidation state: in a salt it's usually smaller, and in an alloy it also counts how the atoms share the space.", "Our own script averages the atoms' charges, and gives any maximum of the density on a bond between two like atoms of a non-metal or metalloid to those atoms.", "The remaining notes are on the crystal's structure and ground state.", "In a crystal of molecules, the gap in r²SCAN+rVV10 was typically 35 to 45% narrower than by G₀W₀ in our tests."], "structure": {"cell": {"a": 6.019, "c": 10.552}, "sites": [["N", "4a", 0, 0, 0], ["Cl", "4b", 0.5, 0, 0.1707], ["O", "4a", 0, 0, 0.3979], ["F", "8c", 0.1444, 0.6444, 0.287], ["F", "8c", 0.1591, 0.6591, 0.0449]], "relaxed_in": "r²SCAN+rVV10", "starting_structure": "a calculated one from the Materials Project"}, "values": {"mean_charges_e": {"N": 1.02, "Cl": 1.26, "O": -0.31, "F": -0.49}, "charges_of_unlike_sites_e": {"F1": -0.47, "F2": -0.52}, "mean_basin_volumes_Å3": {"N": 9.4, "Cl": 14.4, "O": 12.1, "F": 14.5}}, "ground_state": {"method": "r²SCAN+rVV10", "program": "our DFT code", "energy_above_hull_meV_per_atom": 0, "magnetic_order": "none"}, "run_times": {"this_property": ["Our DFT code, r²SCAN+rVV10 single point with Bader charges (14 atoms, 200 k-points): 32 s on 4 vCPUs (AMD EPYC)."]}}